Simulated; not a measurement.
{"formula": "La6In5Ge", "space_group": "Cmmm", "property": "relaxed structure and formation energy", "method": {"name": "r²SCAN", "program": "dft", "known_error": "On alloys and other crystals with few anions or none in our tests, it missed measured formation enthalpies by 0.05 eV per atom and volumes by 1.5% on average. Its competing phases and elements may have used any of our builds. Put on one zero, their energies agreed within 0.13 meV per atom in nine of ten, but about one magnetic run in fifty ended in another state."}, "notes": ["The hull is built from a list of measured and predicted phases of these elements, in the same method. Most of those were relaxed by a learned potential and then loosely by DFT, which in a few left the potential's cell as it was.", "The states at the Fermi level are averaged over about 0.1 eV.", "A label such as La1 counts that element's sites, in the structure's order.", "The formation energy is relative to double hcp La, tetragonal In and diamond Ge.", "Our list of phases has no other structure of this formula, so none was compared."], "caution": "Some of these results are doubtful; see the notes after them.", "values": {"formation_energy_eV_per_atom": -0.653, "energy_above_hull_meV_per_atom": 71, "cohesive_energy_eV_per_atom": 3.94, "band_gap_eV": 0.0, "states_at_fermi_level_per_eV_per_atom": 0.72, "unenhanced_sommerfeld_coefficient_mJ_per_K2_per_mol_of_atoms": 1.7, "density_g_per_cm3": 6.85, "volume_Å3_per_atom": 29.92, "magnetic_order": "none", "dimensions_of_bonding": 3, "is_polar": false, "nearest_neighbours_Å": {"La–Ge": 3.31, "La–In": 3.34}, "neighbours": {"La1": "2 Ge at 3.31 Å, 6 In (2 at 3.47, 2 at 3.50 and 2 at 3.52 Å) and 4 La at 3.62 Å", "La2": "1 Ge at 3.31 Å, 7 In at 3.34 to 3.51 Å and 4 La (2 at 3.62 and 2 at 3.86 Å)", "In1": "8 La (4 at 3.35 and 4 at 3.50 Å) and 4 In at 3.71 Å [cuboctahedron]", "In2": "8 La (4 at 3.43, 2 at 3.51 and 2 at 3.52 Å) and 4 In (2 at 3.67 and 2 at 3.71 Å) [cuboctahedron]", "In3": "8 La (2 at 3.34, 4 at 3.40 and 2 at 3.47 Å) and 2 In at 3.45 Å", "Ge": "8 La at 3.31 Å [cube]"}, "shortest_distances_of_other_pairs_Å": {"In–Ge": 3.83}, "lowest_mixture_of_other_formulas": [{"formula": "LaIn", "space_group": "I4/mmm", "share_of_atoms": 0.694, "formation_energy_eV_per_atom": -0.66, "structure_is_from": "our own calculations"}, {"formula": "La4Ge3", "space_group": "I-43d", "share_of_atoms": 0.194, "formation_energy_eV_per_atom": -0.974, "structure_is_by_analogy": true}, {"formula": "La3In5", "space_group": "Cmcm", "share_of_atoms": 0.111, "formation_energy_eV_per_atom": -0.686, "structure_is_by_analogy": true}], "energy_above_that_mixture_meV_per_atom": 71}, "structure": {"cell": {"a": 5.217, "b": 15.738, "c": 8.745}, "sites": [["La", "4k", 0, 0, 0.2661], ["La", "8n", 0, 0.3403, 0.2537], ["In", "2b", 0.5, 0, 0], ["In", "4i", 0, 0.1678, 0], ["In", "4j", 0, 0.1782, 0.5], ["Ge", "2c", 0.5, 0, 0.5]], "relaxed_in": "r²SCAN", "before_relaxation": {"source": "a calculated one from the Alexandria database", "space_group": "Cmmm", "cell": {"a": 5.566, "b": 16.76, "c": 7.759}, "sites": [["La", "4k", 0, 0, 0.2628], ["La", "8n", 0, 0.3408, 0.2528], ["In", "2b", 0.5, 0, 0], ["In", "4i", 0, 0.1695, 0], ["In", "4j", 0, 0.176, 0.5], ["Ge", "2c", 0.5, 0, 0.5]]}}, "notes_on_the_results": {"notes": ["DFT reaches this structure both by itself and after a learned potential has taken the relaxation's first steps. No distortion of lower symmetry was looked for, except any that an order of spins or orbitals brings, so the crystal may be unstable against one.", "The crystal's relaxation moved far from the starting structure.", "No lower state came from starting with parallel or opposed spins. The first, coarse run had moments, which died in the relaxation."]}, "run_times": {"relaxation_and_ground_state": ["The learned potential PET-MAD, first guess at the structure, which DFT may not use (12 atoms): 13 s on 4 vCPUs (AMD EPYC).", "r²SCAN single point, 9 runs (12 atoms): from 15 s (96 k-points, light settings) to 67 s (96 k-points, spin-polarised, light settings) on 4 vCPUs (AMD EPYC), summing to 6.0 min.", "r²SCAN single point, 3 runs: from 13 s (12 atoms, 240 k-points) to 23 s (24 atoms, 48 k-points, spin-polarised, light settings) on 16 vCPUs (AMD EPYC), summing to 51 s.", "r²SCAN relaxation, 5 runs (12 atoms): from 10 s (120 k-points, 2 steps) to 56 s (120 k-points, spin-polarised, 11 steps) on 16 vCPUs (AMD EPYC), summing to 2.9 min.", "r²SCAN relaxation (12 atoms, 48 k-points, 3 steps): 21 s on 4 vCPUs (AMD EPYC).", "r²SCAN single point with band energies (12 atoms, 144 k-points, bands at 118 k-points): 24 s on 16 vCPUs (AMD EPYC).", "Together these used 93 vCPU-minutes."]}}